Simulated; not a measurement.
{"material": "GaN with Ca on 8.33% of the cation sites and Ge on 8.33% of the cation sites, stress-free", "series": ["GaN with 4 Ca on cation sites and 4 X on cation sites, in a cell of 48 formula units, stress-free: the element X changes", "GaN with 4 X on cation sites and 4 Ge on cation sites, in a cell of 48 formula units, stress-free: the element X changes", "GaN with n Ca on cation sites and n Ge on cation sites, in a cell of 48 formula units, stress-free: the number n changes"], "method": "Plane-wave PAW DFT in our DFT code, with static nuclei, in a neutral periodic cell of 48 formula units, Ga40Ca4Ge4N48. Structures were searched with the learned potential PET-MAD, which also proposed the steps, and relaxed on r²SCAN+rVV10's forces at the k-point (¼, ¼, ¼). Values in r²SCAN, PBEsol and LDA are each relaxed again in that functional, on its own lattice, and HSE06's are single points on the r²SCAN+rVV10 structures. Energies, gaps and charges are taken on four k-points that include Γ, after a search for lower electronic states, which also tries spin in the main method, and in the others if the gap is narrow. A gap is between the last filled and the first empty level there, a defect's included. The smooth cutoff is centred at 570 eV, or 510 eV in HSE06. The cell's size and c/a are free, and it keeps its hexagonal shape. The cations are in one fixed quasi-random arrangement. Coordinations are Hoppe's effective ones, with their weighted bond lengths. The dopants' and vacancies' sites aren't searched again in the reversed state, so it can differ in energy. Uniform reversal is a climbing elastic band on which the columns of atoms along c are held in step. The atoms are otherwise free. A barrier is its top over the starting state. That top wasn't tested for a second unstable direction, so a lower way may lie beside it. The polarisation is half the charge that a reversal moves along c, by Berry phases. Those phases, and the images' and the reversed state's energies, are at (¼, ¼, ¼). The steepest slope is the field along c at which the band's own path would run downhill throughout. Nothing is relaxed in a field, so it only estimates the intrinsic coercive field. Real films switch by nuclei and moving walls, at lower fields. The free path holds no atoms, and its barrier depends on the cell's size. It was searched with PET-MAD, on which its way between the saddles rests. The other methods have only the saddle that is highest in the main one.", "known_errors": ["The checks against measurements give mean differences, for r²SCAN+rVV10 unless another method is named. Our marks were set beforehand. A value's is in brackets, and changes between compositions or stresses have to be within 50% of their size, with 80% going the right way.", "The polarisation, against the remanent one of AlScN, AlBN, AlYN, AlGdN, GaScN and ZnMgO films: 7% off on 15 values (mark 10%); the changes are 37% off; 6 of 6 go the right way. This met our marks.", "The steepest slope of a uniform reversal's energy against its polarisation, in stress-free cells, against alloy films' coercive fields: 4.0 times as large on 9 values (mark 50%). This missed our marks. In clamped AlScN it's 6 times. Films switch by nuclei and moving walls.", "That slope's relative changes, against those of coercive fields: the changes are 39% off; 12 of 14 go the right way. This met our marks.", "Barriers have no measured values. Other dopants weren't checked, nor the effects of vacancies.", "VASP's r²SCAN+rVV10 differs by 1% on 6 barriers (of 228 meV per formula unit on average).", "In undoped crystals, on 24 barriers (of 409 meV per formula unit on average), the differences from the RPA are 3% for r²SCAN+rVV10, 4% for r²SCAN, 8% for PBEsol, 4% for LDA and 2% for HSE06.", "The free path is searched twice, the second time harder, and the lower sound one is kept. ", "Our DFT code warns that the Berry phases' mesh is coarse, but 2×2×4 k-points changed 7 polarisations by 0.2% at most.", "Another quasi-random arrangement of the dopants changed 12 uniform barriers by 4% on average, and 19 meV per formula unit at most."], "starting_state": {"r²SCAN+rVV10": {"a_A": 3.218, "c_A": 5.232, "c_over_a": 1.626, "mean_u": 0.3773, "least_and_most_buckling_of_a_column_A": [0.49, 0.72], "volume_per_cation_site_A3": 23.47, "by_element": {"Ga": {"coordination": 3.9, "bond_A": 1.946, "bader_charge_e": 1.66}, "Ca": {"coordination": 4.0, "bond_A": 2.238, "bader_charge_e": 1.45}, "Ge": {"coordination": 3.9, "bond_A": 1.891, "bader_charge_e": 2.05}, "N": {"coordination": 3.8, "bond_A": 1.947, "bader_charge_e": -1.67}}}, "gap_eV": {"r²SCAN+rVV10": 1.77, "HSE06": 2.69}}, "uniform_reversal": {"by the layered hexagonal structure": {"motion": "Each buckled layer flattens, and buckles the other way.", "barrier_meV_per_formula_unit": {"r²SCAN+rVV10": 421.7, "r²SCAN": 430.8, "PBEsol": 394.6, "LDA": 406.4, "HSE06": 430.1}, "polarisation_uC_per_cm2": {"r²SCAN+rVV10": 130.9, "r²SCAN": 130.2, "PBEsol": 130.4, "LDA": 133.1}, "steepest_slope_as_a_field_there_and_back_MV_per_cm": {"r²SCAN+rVV10": [41.2, 41.1], "r²SCAN": [41.7, 41.6], "PBEsol": [39.2, 39.1], "LDA": [40.2, 39.8]}, "reversed_state's_energy_meV_per_formula_unit": {"r²SCAN+rVV10": 2.7, "r²SCAN": 2.8, "PBEsol": 2.8, "LDA": 2.8}, "r²SCAN+rVV10": {"anions'_mean_travel_against_the_cations_A": 1.285, "effective_charge_of_an_anion_over_that_travel_e": -2.98, "images": {"charge_switched_uC_per_cm2": [0.0, 5.6, 15.2, 31.3, 56.7, 90.6, 130.3, 171.4, 206.2, 231.2, 246.7, 256.1, 261.7], "energy_meV_per_formula_unit": [0.0, 20.3, 78.4, 168.5, 279.8, 380.3, 422.3, 378.3, 275.7, 166.4, 79.3, 22.6, 2.7], "largest_force_left_eV_per_A": 0.05}}, "top": {"r²SCAN+rVV10": {"a_A": 3.37, "c_A": 4.618, "c_over_a": 1.37, "mean_u": 0.5, "least_and_most_buckling_of_a_column_A": [-0.01, 0.01], "volume_per_cation_site_A3": 22.71, "by_element": {"Ga": {"coordination": 3.8, "bond_A": 1.966, "bader_charge_e": 1.69}, "Ca": {"coordination": 4.6, "bond_A": 2.246, "bader_charge_e": 1.42}, "Ge": {"coordination": 4.4, "bond_A": 1.948, "bader_charge_e": 2.09}, "N": {"coordination": 3.7, "bond_A": 1.973, "bader_charge_e": -1.7}}}, "gap_eV": {"r²SCAN+rVV10": 1.53, "HSE06": 2.34}}}}, "lowest_free_path_found": {"search": "PET-MAD relaxed 10 paths, towards 1 reversed state. The one that was kept, by its r²SCAN+rVV10 top, began as the route by the layered hexagonal structure, taken by single columns. It has 22 high summits in PET-MAD, of which r²SCAN+rVV10 refined 1.", "barrier_meV_per_formula_unit": {"r²SCAN+rVV10": 95.3, "r²SCAN": 89.8, "PBEsol": 88.1, "LDA": 94.4, "HSE06": 86.3}, "r²SCAN+rVV10": {"barrier_eV_per_cell": 4.57, "barrier_over_the_lowest_uniform_one": 0.23, "columns_at_the_top": {"under a fifth of the way": 10, "on their way": 1, "over four fifths of the way": 13}}, "top": {"r²SCAN+rVV10": {"a_A": 3.229, "c_A": 5.311, "c_over_a": 1.645, "mean_u": 0.5154, "least_and_most_buckling_of_a_column_A": [-0.74, 0.74], "volume_per_cation_site_A3": 23.99, "by_element": {"Ga": {"coordination": 3.9, "bond_A": 1.943, "bader_charge_e": 1.66}, "Ca": {"coordination": 4.0, "bond_A": 2.25, "bader_charge_e": 1.45}, "Ge": {"coordination": 4.0, "bond_A": 1.895, "bader_charge_e": 2.06}, "N": {"coordination": 3.7, "bond_A": 1.944, "bader_charge_e": -1.67}}}, "gap_eV": {"r²SCAN+rVV10": 1.78, "HSE06": 2.7}}}, "changes": {"from": "GaN, stress-free", "the barrier to uniform reversal by the layered hexagonal structure, in meV per formula unit": {"r²SCAN+rVV10": -68.5, "r²SCAN": -64.6, "PBEsol": -73.5, "LDA": -80.6, "HSE06": -59.6, "methods_agree_on_the_sign": "yes"}, "the barrier on the lowest free path found, in meV per formula unit": {"r²SCAN+rVV10": -30.9, "r²SCAN": -30.2, "PBEsol": -30.4, "LDA": -32.2, "HSE06": -30.1, "methods_agree_on_the_sign": "yes"}, "the polarisation that reverses by the layered hexagonal structure, in μC/cm²": {"r²SCAN+rVV10": -3.3, "r²SCAN": -3.3, "PBEsol": -3.3, "LDA": -3.5, "methods_agree_on_the_sign": "yes"}}, "r²SCAN+rVV10_structure_at_the_top_by_the_layered_hexagonal_structure": {"cell_A": [[10.111, 0.0, 0.0], [0.0, 11.676, 0.0], [0.0, 0.0, 9.235]], "fractional_positions": {"Ga": "0.0043 0.9998 0.9759; 0.1669 0.2460 0.9727; 0.9992 0.1685 0.2185; 0.1663 0.4150 0.2163; 0.9943 0.0001 0.4624; 0.1628 0.2534 0.4655; 0.9959 0.1674 0.7197; 0.1564 0.4071 0.7196; 0.0035 0.4998 0.9707; 0.1636 0.7533 0.9637; 0.0021 0.6639 0.2199; 0.1667 0.9163 0.2260; 0.9980 0.5001 0.4676; 0.1587 0.7473 0.4772; 0.9965 0.6653 0.7198; 0.1580 0.9217 0.7131; 0.3289 0.9967 0.9735; 0.4945 0.2532 0.9648; 0.3335 0.1681 0.2252; 0.4978 0.4180 0.2175; 0.5004 0.2532 0.4738; 0.3296 0.1605 0.7142; 0.3286 0.4982 0.9531; 0.5001 0.7455 0.9625; 0.5002 0.9145 0.2199; 0.5099 0.7453 0.4778; 0.5062 0.9195 0.7187; 0.8346 0.2555 0.9698; 0.6628 0.1713 0.2138; 0.6718 0.9992 0.4651; 0.8306 0.2487 0.4674; 0.6680 0.1642 0.7243; 0.8392 0.4178 0.7200; 0.6684 0.5018 0.9619; 0.8414 0.7470 0.9741; 0.8329 0.9188 0.2119; 0.6697 0.5017 0.4772; 0.8368 0.7537 0.4642; 0.6835 0.6743 0.7207; 0.8377 0.9182 0.7264", "Ca": "0.3353 0.9989 0.4678; 0.5057 0.4136 0.7208; 0.3322 0.6746 0.7214; 0.6648 0.0019 0.9717", "Ge": "0.3329 0.6625 0.2190; 0.3285 0.4985 0.4830; 0.8337 0.4174 0.2187; 0.6689 0.6636 0.2191", "N": "0.9985 0.0029 0.2193; 0.1655 0.2503 0.2145; 0.9983 0.1686 0.4647; 0.1641 0.4201 0.4576; 0.9971 0.0060 0.7190; 0.1609 0.2454 0.7236; 0.9963 0.1678 0.9733; 0.1672 0.4152 0.9761; 0.9957 0.4962 0.2200; 0.1729 0.7440 0.2186; 0.9969 0.6624 0.4608; 0.1459 0.9059 0.4586; 0.9999 0.4990 0.7185; 0.1435 0.7612 0.7228; 0.0035 0.6621 0.9786; 0.1642 0.9159 0.9808; 0.3333 0.0015 0.2111; 0.4970 0.2539 0.2212; 0.3301 0.1880 0.4704; 0.4993 0.4251 0.4589; 0.3303 0.9932 0.7296; 0.4988 0.2287 0.7179; 0.3323 0.1659 0.9694; 0.4958 0.4235 0.9804; 0.3303 0.5027 0.2381; 0.4997 0.7375 0.2211; 0.3333 0.6636 0.4559; 0.5205 0.9028 0.4595; 0.3095 0.4897 0.6981; 0.5276 0.7560 0.7205; 0.3306 0.6611 0.9853; 0.4814 0.9025 0.9789; 0.6677 0.0031 0.2278; 0.8333 0.2574 0.2220; 0.6658 0.1688 0.4622; 0.8323 0.4166 0.4523; 0.6733 0.0009 0.7089; 0.8320 0.2550 0.7158; 0.6665 0.1913 0.9745; 0.8366 0.4212 0.9863; 0.6719 0.4997 0.2163; 0.8312 0.7473 0.2214; 0.6738 0.6630 0.4460; 0.8348 0.9159 0.4649; 0.6918 0.5145 0.7235; 0.8407 0.7536 0.7170; 0.6703 0.6668 0.9935; 0.8526 0.9059 0.9730"}}, "run_times": ["one route's r²SCAN+rVV10 relaxations and elastic bands in our DFT code, with starts and steps from PET-MAD (96 atoms): 674 s on 8 vCPUs (Intel Xeon).", "a search for paths with PET-MAD, and its r²SCAN+rVV10 saddles in our DFT code, 2 runs (96 atoms): 2,383 to 3,872 s each on 16 vCPUs (Intel Xeon).", "r²SCAN+rVV10 single points in our DFT code, with a search for lower electronic states and Bader charges (96 atoms): 528 s on 8 vCPUs (AMD EPYC).", "the phases, bands and saddle relaxed again in r²SCAN, in our DFT code, with steps from PET-MAD (96 atoms): 1,781 s on 8 vCPUs (Intel Xeon).", "r²SCAN single points in our DFT code, with a search for lower electronic states (96 atoms): 186 s on 8 vCPUs (Intel Xeon).", "the phases, bands and saddle relaxed again in PBEsol, in our DFT code, with steps from PET-MAD (96 atoms): 790 s on 8 vCPUs (Intel Xeon).", "PBEsol single points in our DFT code, with a search for lower electronic states (96 atoms): 85 s on 8 vCPUs (AMD EPYC).", "the phases, bands and saddle relaxed again in LDA, in our DFT code, with steps from PET-MAD (96 atoms): 465 s on 8 vCPUs (AMD EPYC).", "LDA single points in our DFT code, with a search for lower electronic states (96 atoms): 76 s on 8 vCPUs (AMD EPYC).", "HSE06 single points in our DFT code, with a search for lower electronic states (96 atoms): 43 s on one H100.", "r²SCAN+rVV10 single points in our DFT code, with a search for lower electronic states and Berry phases (96 atoms): 611 s on 8 vCPUs (Intel Xeon).", "r²SCAN single points in our DFT code, with a search for lower electronic states and Berry phases (96 atoms): 804 s on 8 vCPUs (Intel Xeon).", "PBEsol single points in our DFT code, with a search for lower electronic states and Berry phases (96 atoms): 201 s on 8 vCPUs (Intel Xeon).", "LDA single points in our DFT code, with a search for lower electronic states and Berry phases (96 atoms): 224 s on 8 vCPUs (Intel Xeon)."]}